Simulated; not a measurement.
{"formula": "Ag4Zn", "space_group": "I4/mmm", "property": "plasma frequency and Fermi velocity", "method": {"name": "r²SCAN", "program": "The DFT code and BoltzTraP2 26.3.1", "known_error": "In our tests on 28 metals, its plasma frequencies missed the measured ones by 13% in the median and were mostly too high, most of all in the magnets Fe and FeSn, at 1.7 and 2.6 times the measured."}, "notes": ["BoltzTraP2 interpolated the bands from 572 irreducible k-points. The sums over the Fermi surface are at 300 K, without spin–orbit coupling. The plasma frequency is Drude's, unscreened. All electrons are taken to have one mean free path λ, which isn't calculated. Correlations that make electrons heavier are left out."], "values": {"plasma_frequency_eV": 8.62, "rms_fermi_velocity_1e5_m_per_s": 13.5, "resistivity_times_mean_free_path_1e-16_ohm_m2": 9.25, "lowest_plasma_frequency_eV": 8.52, "highest_plasma_frequency_eV": 8.82, "resistivity_times_mean_free_path_along_best_axis_1e-16_ohm_m2": 9.05, "resistivity_times_mean_free_path_along_worst_axis_1e-16_ohm_m2": 9.67}, "structure": {"cell": {"a": 2.887, "c": 19.915}, "sites": [["Ag", "4e", 0, 0, 0.1981], ["Ag", "4e", 0, 0, 0.407], ["Zn", "2a", 0, 0, 0]], "relaxed_in": "r²SCAN", "starting_structure": "a calculated one from the Alexandria database"}, "ground_state": {"method": "r²SCAN", "program": "dft", "energy_above_hull_meV_per_atom": 8, "magnetic_order": "none"}, "notes_on_the_results": {"notes": ["The plasma frequency is 8.52 eV in the ab plane and 8.82 along c, with a root mean square of 8.62. On their own k-mesh, these sums have 0.26 states per eV and atom at the Fermi level.", "The resistivity times λ is 9.05 × 10⁻¹⁶ Ω m² in the ab plane and 9.67 along c, with a harmonic mean of 9.25."]}, "run_times": {"this_property": ["r²SCAN single point with band energies, 4 runs (5 atoms, 512 k-points): from 12 s (bands at 106 k-points) to 35 s (bands at 320 k-points) on 4 vCPUs (Intel Xeon), summing to 97 s.", "r²SCAN single point with band energies (5 atoms, 512 k-points, bands at 572 k-points): 9 s on 16 vCPUs (AMD EPYC).", "BoltzTraP2, band interpolation and Boltzmann transport, 3 runs (5 atoms, 5 bands): from 13 s (106 irreducible k-points) to 15 s (245 irreducible k-points) on 4 vCPUs (AMD EPYC), summing to 42 s.", "Together these used 12 vCPU-minutes."]}}